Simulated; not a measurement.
{"material": "amorphous B₀.₆Al₀.₄O₀.₉₁N₀.₃₉ on 4H-SiC", "family": "amorphous insulators on GaN and silicon carbide", "design": {"channel": "4H-SiC", "host": "B", "guest": "Al", "share": 0.4, "nitrogen": 0.3}, "what": "one periodic stack of amorphous B₀.₆Al₀.₄O₀.₉₁N₀.₃₉ and 4H-SiC(0001), with two interfaces", "formula": "Al22B33C120H24N25O57Si120", "method": "Quenched from the melt with the learned potential PET-MAD, and partly relaxed in r²SCAN with the channel's inner planes held. The barriers use this stack's line-up, HSE06 edges for the channel, and dielectric-dependent PBE0 edges for the vibrating glass. The channel is two mirrored halves, whose backs are capped with hydrogen and face each other across a gap.", "check_against_measurements": {"summary": "Barriers for holes were compared with 18 photoemission values from three groups, mostly of simple oxides on GaN. A change of insulator within one group's values was 0.63 eV off, against 1.03 eV for predicting no change, but among the metal oxides alone it was hardly better than predicting no change. Barriers for electrons failed the same check (1.6 eV off, no better than no change), and oxynitrides, the interface's own dipole and the other properties are unchecked.", "properties": {"barrier for holes": {"bar": "missed, with an error in a change of 0.63 eV, where 0.5 was allowed and predicting no change gives 1.03", "least_change_taken_as_resolved": "0.65 eV"}}, "failed": {"barrier for electrons": "an error in a change of 1.63 eV, against a bar of 0.50 and 1.60 for predicting no change"}}, "known_limit": "Against 12 measured cases on GaN and SiC, ten of this method's conduction edges were within about 0.8 eV, as often high as low. MgO's was about 3 eV too low, and that of an oxide of Al and Ti 1.5 eV too high. So a change in the barrier for electrons between insulators was no better than predicting none.", "caveats": ["By our own rule, a cell is partly crystallised if its cations' strongest Bragg peak is over half a perfect crystal's. Glassy ones have 0.15 to 0.4 of it, and some lie between.", "The hybrid's gaps of these glasses can miss those of real films by about 2 eV either way. Silica's is 9.9 eV against a measured 8.9 (Afanas'ev and Stesmans, 2000), and MgO's barriers on GaN are 2.3 eV for holes and 0.1 for electrons, against a measured 1.2 and 2.8 (Supardan and colleagues, 2019)."], "quench_ps": 13.8, "partly_crystallised": false, "strongest_bragg_peak_of_the_cations": 0.241, "barriers_ev": {"electrons": 2.539, "holes": 0.878}, "r2scan_gap_at_one_k_point_ev": 0.117, "largest_force_left_ev_angstrom": 0.12, "structure_from_learned_potential": {"lattice_angstrom": [[9.228, 5.328, 0.0], [-9.228, 5.328, 0.0], [0.0, 0.0, 46.202]], "sites_fractional": [["Si", 0.0015, 0.4966, 0.5945], ["Si", 0.1677, 0.8334, 0.5932], ["Si", 0.0006, 0.9976, 0.5896], ["Si", 0.1593, 0.3275, 0.5925], ["Si", 0.3384, 0.6676, 0.5933], ["Si", 0.3325, 0.1717, 0.594], ["Si", 0.4972, 0.5037, 0.5911], ["Si", 0.6723, 0.8425, 0.5933], ["Si", 0.505, 0.0149, 0.5972], ["Si", 0.6641, 0.3398, 0.5945], ["Si", 0.8378, 0.6718, 0.5946], ["Si", 0.8344, 0.1643, 0.5925], ["C", 0.1694, 0.6661, 0.5805], ["C", 0.3353, 0.0037, 0.581], ["C", 0.166, 0.1667, 0.5781], ["C", 0.3289, 0.4976, 0.5788], ["C", 0.5025, 0.8414, 0.5812], ["C", 0.4993, 0.3375, 0.5788], ["C", 0.6669, 0.6711, 0.5803], ["C", 0.8351, 0.0004, 0.5775], ["C", 0.6689, 0.1732, 0.5803], ["C", 0.8353, 0.5022, 0.5808], ["C", 0.0027, 0.8333, 0.5774], ["C", 0.9983, 0.332, 0.5785], ["Si", 0.167, 0.6663, 0.5393], ["Si", 0.3341, 0.0007, 0.5397], ["Si", 0.1669, 0.1668, 0.5382], ["Si", 0.332, 0.4991, 0.5384], ["Si", 0.5004, 0.8358, 0.5397], ["Si", 0.4998, 0.3336, 0.5386], ["Si", 0.6676, 0.6678, 0.5391], ["Si", 0.8333, 0.0, 0.5378], ["Si", 0.6666, 0.1679, 0.5395], ["Si", 0.8337, 0.5005, 0.5396], ["Si", 0.0001, 0.8325, 0.538], ["Si", 0.9993, 0.333, 0.5385], ["C", 0.1667, 0.5, 0.5251], ["C", 0.3333, 0.8333, 0.5251], ["C", 0.1667, 1.0, 0.5251], ["C", 0.3333, 0.3333, 0.5251], ["C", 0.5, 0.6667, 0.5251], ["C", 0.5, 0.1667, 0.5251], ["C", 0.6667, 0.5, 0.5251], ["C", 0.8333, 0.8333, 0.5251], ["C", 0.6667, 1.0, 0.5251], ["C", 0.8333, 0.3333, 0.5251], ["C", 0.0, 0.6667, 0.5251], ["C", 0.0, 0.1667, 0.5251], ["Si", 0.1667, 0.5, 0.4841], ["Si", 0.3333, 0.8333, 0.4841], ["Si", 0.1667, 1.0, 0.4841], ["Si", 0.3333, 0.3333, 0.4841], ["Si", 0.5, 0.6667, 0.4841], ["Si", 0.5, 0.1667, 0.4841], ["Si", 0.6667, 0.5, 0.4841], ["Si", 0.8333, 0.8333, 0.4841], ["Si", 0.6667, 1.0, 0.4841], ["Si", 0.8333, 0.3333, 0.4841], ["Si", 0.0, 0.6667, 0.4841], ["Si", 0.0, 0.1667, 0.4841], ["C", 0.1667, 0.6667, 0.4705], ["C", 0.3333, 0.0, 0.4705], ["C", 0.1667, 0.1667, 0.4705], ["C", 0.3333, 0.5, 0.4705], ["C", 0.5, 0.8333, 0.4705], ["C", 0.5, 0.3333, 0.4705], ["C", 0.6667, 0.6667, 0.4705], ["C", 0.8333, 0.0, 0.4705], ["C", 0.6667, 0.1667, 0.4705], ["C", 0.8333, 0.5, 0.4705], ["C", 0.0, 0.8333, 0.4705], ["C", 0.0, 0.3333, 0.4705], ["Si", 0.1667, 0.6667, 0.4296], ["Si", 0.3333, 0.0, 0.4296], ["Si", 0.1667, 0.1667, 0.4296], ["Si", 0.3333, 0.5, 0.4296], ["Si", 0.5, 0.8333, 0.4296], ["Si", 0.5, 0.3333, 0.4296], ["Si", 0.6667, 0.6667, 0.4296], ["Si", 0.8333, 0.0, 0.4296], ["Si", 0.6667, 0.1667, 0.4296], ["Si", 0.8333, 0.5, 0.4296], ["Si", 0.0, 0.8333, 0.4296], ["Si", 0.0, 0.3333, 0.4296], ["C", 1.0, 0.5, 0.4161], ["C", 0.1667, 0.8333, 0.4161], ["C", 0.0, 0.0, 0.4161], ["C", 0.1667, 0.3333, 0.4161], ["C", 0.3333, 0.6667, 0.4161], ["C", 0.3333, 0.1667, 0.4161], ["C", 0.5, 0.5, 0.4161], ["C", 0.6667, 0.8333, 0.4161], ["C", 0.5, 1.0, 0.4161], ["C", 0.6667, 0.3333, 0.4161], ["C", 0.8333, 0.6667, 0.4161], ["C", 0.8333, 0.1667, 0.4161], ["Si", 1.0, 0.5, 0.3752], ["Si", 0.1667, 0.8333, 0.3752], ["Si", 0.0, 0.0, 0.3752], ["Si", 0.1667, 0.3333, 0.3752], ["Si", 0.3333, 0.6667, 0.3752], ["Si", 0.3333, 0.1667, 0.3752], ["Si", 0.5, 0.5, 0.3752], ["Si", 0.6667, 0.8333, 0.3752], ["Si", 0.5, 1.0, 0.3752], ["Si", 0.6667, 0.3333, 0.3752], ["Si", 0.8333, 0.6667, 0.3752], ["Si", 0.8333, 0.1667, 0.3752], ["C", 0.1667, 0.6667, 0.3615], ["C", 0.3333, 0.0, 0.3615], ["C", 0.1667, 0.1667, 0.3615], ["C", 0.3333, 0.5, 0.3615], ["C", 0.5, 0.8333, 0.3615], ["C", 0.5, 0.3333, 0.3615], ["C", 0.6667, 0.6667, 0.3615], ["C", 0.8333, 0.0, 0.3615], ["C", 0.6667, 0.1667, 0.3615], ["C", 0.8333, 0.5, 0.3615], ["C", 0.0, 0.8333, 0.3615], ["C", 0.0, 0.3333, 0.3615], ["H", 0.1667, 0.6667, 0.3383], ["H", 0.3333, 0.0, 0.3383], ["H", 0.1667, 0.1667, 0.3383], ["H", 0.3333, 0.5, 0.3383], ["H", 0.5, 0.8333, 0.3383], ["H", 0.5, 0.3333, 0.3383], ["H", 0.6667, 0.6667, 0.3383], ["H", 0.8333, 0.0, 0.3383], ["H", 0.6667, 0.1667, 0.3383], ["H", 0.8333, 0.5, 0.3383], ["H", 0.0, 0.8333, 0.3383], ["H", 0.0, 0.3333, 0.3383], ["Si", 0.9979, 0.4989, 0.998], ["Si", 0.1649, 0.8349, 0.9997], ["Si", 0.0065, 0.0087, 0.0], ["Si", 0.174, 0.3407, 0.9992], ["Si", 0.3302, 0.6753, 0.9995], ["Si", 0.328, 0.1666, 0.999], ["Si", 0.5079, 0.5077, 0.0005], ["Si", 0.6603, 0.8405, 0.0019], ["Si", 0.4995, 0.0032, 0.0019], ["Si", 0.6632, 0.3324, 0.998], ["Si", 0.8352, 0.678, 0.9995], ["Si", 0.8393, 0.1635, 0.9984], ["C", 0.1616, 0.666, 0.0133], ["C", 0.3335, 0.0032, 0.0135], ["C", 0.1698, 0.1739, 0.0141], ["C", 0.3386, 0.5081, 0.0126], ["C", 0.495, 0.8371, 0.0153], ["C", 0.4991, 0.3354, 0.0125], ["C", 0.6675, 0.6742, 0.0139], ["C", 0.8349, 0.0001, 0.0138], ["C", 0.6722, 0.1693, 0.0121], ["C", 0.8316, 0.5029, 0.0111], ["C", 0.0026, 0.8399, 0.0134], ["C", 0.0023, 0.3341, 0.0118], ["Si", 0.1654, 0.6661, 0.0542], ["Si", 0.3332, 0.0005, 0.0545], ["Si", 0.1675, 0.1682, 0.0546], ["Si", 0.3343, 0.5013, 0.0542], ["Si", 0.4986, 0.8337, 0.0554], ["Si", 0.4996, 0.3336, 0.054], ["Si", 0.6668, 0.6679, 0.0548], ["Si", 0.8339, 0.0, 0.0547], ["Si", 0.6683, 0.1674, 0.054], ["Si", 0.8332, 0.5005, 0.0534], ["Si", 0.0005, 0.8345, 0.0543], ["Si", 0.0003, 0.3333, 0.0538], ["C", 0.1667, 0.5, 0.068], ["C", 0.3333, 0.8333, 0.068], ["C", 0.1667, 1.0, 0.068], ["C", 0.3333, 0.3333, 0.068], ["C", 0.5, 0.6667, 0.068], ["C", 0.5, 0.1667, 0.068], ["C", 0.6667, 0.5, 0.068], ["C", 0.8333, 0.8333, 0.068], ["C", 0.6667, 1.0, 0.068], ["C", 0.8333, 0.3333, 0.068], ["C", 0.0, 0.6667, 0.068], ["C", 0.0, 0.1667, 0.068], ["Si", 0.1667, 0.5, 0.109], ["Si", 0.3333, 0.8333, 0.109], ["Si", 0.1667, 1.0, 0.109], ["Si", 0.3333, 0.3333, 0.109], ["Si", 0.5, 0.6667, 0.109], ["Si", 0.5, 0.1667, 0.109], ["Si", 0.6667, 0.5, 0.109], ["Si", 0.8333, 0.8333, 0.109], ["Si", 0.6667, 1.0, 0.109], ["Si", 0.8333, 0.3333, 0.109], ["Si", 0.0, 0.6667, 0.109], ["Si", 0.0, 0.1667, 0.109], ["C", 0.1667, 0.6667, 0.1226], ["C", 0.3333, 0.0, 0.1226], ["C", 0.1667, 0.1667, 0.1226], ["C", 0.3333, 0.5, 0.1226], ["C", 0.5, 0.8333, 0.1226], ["C", 0.5, 0.3333, 0.1226], ["C", 0.6667, 0.6667, 0.1226], ["C", 0.8333, 0.0, 0.1226], ["C", 0.6667, 0.1667, 0.1226], ["C", 0.8333, 0.5, 0.1226], ["C", 0.0, 0.8333, 0.1226], ["C", 0.0, 0.3333, 0.1226], ["Si", 0.1667, 0.6667, 0.1635], ["Si", 0.3333, 0.0, 0.1635], ["Si", 0.1667, 0.1667, 0.1635], ["Si", 0.3333, 0.5, 0.1635], ["Si", 0.5, 0.8333, 0.1635], ["Si", 0.5, 0.3333, 0.1635], ["Si", 0.6667, 0.6667, 0.1635], ["Si", 0.8333, 0.0, 0.1635], ["Si", 0.6667, 0.1667, 0.1635], ["Si", 0.8333, 0.5, 0.1635], ["Si", 0.0, 0.8333, 0.1635], ["Si", 0.0, 0.3333, 0.1635], ["C", 1.0, 0.5, 0.177], ["C", 0.1667, 0.8333, 0.177], ["C", 0.0, 0.0, 0.177], ["C", 0.1667, 0.3333, 0.177], ["C", 0.3333, 0.6667, 0.177], ["C", 0.3333, 0.1667, 0.177], ["C", 0.5, 0.5, 0.177], ["C", 0.6667, 0.8333, 0.177], ["C", 0.5, 1.0, 0.177], ["C", 0.6667, 0.3333, 0.177], ["C", 0.8333, 0.6667, 0.177], ["C", 0.8333, 0.1667, 0.177], ["Si", 1.0, 0.5, 0.218], ["Si", 0.1667, 0.8333, 0.218], ["Si", 0.0, 0.0, 0.218], ["Si", 0.1667, 0.3333, 0.218], ["Si", 0.3333, 0.6667, 0.218], ["Si", 0.3333, 0.1667, 0.218], ["Si", 0.5, 0.5, 0.218], ["Si", 0.6667, 0.8333, 0.218], ["Si", 0.5, 1.0, 0.218], ["Si", 0.6667, 0.3333, 0.218], ["Si", 0.8333, 0.6667, 0.218], ["Si", 0.8333, 0.1667, 0.218], ["C", 0.1667, 0.6667, 0.2316], ["C", 0.3333, 0.0, 0.2316], ["C", 0.1667, 0.1667, 0.2316], ["C", 0.3333, 0.5, 0.2316], ["C", 0.5, 0.8333, 0.2316], ["C", 0.5, 0.3333, 0.2316], ["C", 0.6667, 0.6667, 0.2316], ["C", 0.8333, 0.0, 0.2316], ["C", 0.6667, 0.1667, 0.2316], ["C", 0.8333, 0.5, 0.2316], ["C", 0.0, 0.8333, 0.2316], ["C", 0.0, 0.3333, 0.2316], ["H", 0.1667, 0.6667, 0.2548], ["H", 0.3333, 0.0, 0.2548], ["H", 0.1667, 0.1667, 0.2548], ["H", 0.3333, 0.5, 0.2548], ["H", 0.5, 0.8333, 0.2548], ["H", 0.5, 0.3333, 0.2548], ["H", 0.6667, 0.6667, 0.2548], ["H", 0.8333, 0.0, 0.2548], ["H", 0.6667, 0.1667, 0.2548], ["H", 0.8333, 0.5, 0.2548], ["H", 0.0, 0.8333, 0.2548], ["H", 0.0, 0.3333, 0.2548], ["N", 0.5987, 0.0455, 0.8145], ["N", 0.4657, 0.272, 0.8662], ["Al", 0.6945, 0.6228, 0.9394], ["N", 0.9422, 0.6837, 0.878], ["B", 0.6015, 0.9169, 0.8045], ["Al", 0.0507, 0.4397, 0.7694], ["O", 0.8904, 0.8276, 0.8439], ["O", 0.1308, 0.2986, 0.6279], ["N", 0.2142, 0.7212, 0.8523], ["O", 0.8249, 0.6994, 0.9653], ["Al", 0.1498, 0.1505, 0.6435], ["B", 0.4874, 0.163, 0.8809], ["Al", 0.9674, 0.3112, 0.6486], ["O", 0.1294, 0.4542, 0.7313], ["O", 0.5223, 0.5331, 0.9631], ["B", 0.289, 0.5336, 0.7287], ["O", 0.477, 0.8161, 0.788], ["B", 0.1697, 0.1148, 0.9482], ["B", 0.9255, 0.7235, 0.8479], ["Al", 0.1217, 0.7167, 0.8864], ["N", 0.2268, 0.0762, 0.7905], ["B", 0.6863, 0.8721, 0.9208], ["O", 0.5039, 0.0033, 0.9642], ["Al", 0.9812, 0.8077, 0.6389], ["Al", 0.3053, 0.7622, 0.7704], ["Al", 0.4789, 0.1701, 0.9462], ["O", 0.2815, 0.2453, 0.8298], ["B", 0.0753, 0.2041, 0.6967], ["N", 0.8363, 0.1426, 0.6288], ["O", 0.5382, 0.5301, 0.8685], ["O", 0.9827, 0.8665, 0.7851], ["N", 0.3463, 0.6793, 0.7365], ["B", 0.3078, 0.6655, 0.8563], ["Al", 0.4552, 0.911, 0.8924], ["O", 0.0889, 0.6044, 0.9194], ["O", 0.0695, 0.194, 0.7272], ["B", 0.6014, 0.8867, 0.6889], ["O", 0.6371, 0.3544, 0.6289], ["Al", 0.2265, 0.7483, 0.9419], ["O", 0.4294, 0.7396, 0.8764], ["N", 0.7068, 0.8745, 0.8032], ["O", 0.2082, 0.3699, 0.9632], ["O", 0.6945, 0.8708, 0.6282], ["B", 0.4029, 0.4622, 0.6927], ["N", 0.0825, 0.0929, 0.6799], ["O", 0.7815, 0.6568, 0.7165], ["B", 0.7908, 0.4492, 0.7713], ["B", 0.4022, 0.5723, 0.6443], ["Al", 0.5732, 0.7055, 0.7855], ["O", 0.3601, 0.6519, 0.6276], ["B", 0.8568, 0.6703, 0.6904], ["O", 0.9916, 0.481, 0.9625], ["B", 0.5149, 0.0696, 0.8346], ["B", 0.8075, 0.1172, 0.7587], ["Al", 0.7727, 0.8278, 0.7269], ["O", 0.7166, 0.4623, 0.8678], ["B", 0.0171, 0.216, 0.7952], ["O", 0.355, 0.4567, 0.7211], ["B", 0.5016, 0.2746, 0.696], ["N", 0.9503, 0.8067, 0.6774], ["N", 0.539, 0.1741, 0.7003], ["O", 0.8141, 0.5413, 0.6762], ["Al", 0.4848, 0.3535, 0.6447], ["N", 0.9675, 0.9325, 0.7223], ["O", 0.9189, 0.4854, 0.7593], ["O", 0.6299, 0.7212, 0.9157], ["O", 0.3814, 0.909, 0.7397], ["O", 0.8022, 0.3128, 0.6681], ["B", 0.8638, 0.4472, 0.6807], ["N", 0.6881, 0.0064, 0.6706], ["O", 0.6316, 0.8612, 0.9671], ["O", 0.8476, 0.1308, 0.963], ["N", 0.4711, 0.372, 0.6849], ["O", 0.4386, 0.1492, 0.8207], ["O", 0.144, 0.8211, 0.6277], ["O", 0.0021, 0.4696, 0.6287], ["N", 0.3091, 0.1488, 0.9617], ["O", 0.3342, 0.491, 0.915], ["Al", 0.7145, 0.1997, 0.7924], ["N", 0.1835, 0.5946, 0.7917], ["O", 0.3007, 0.5452, 0.8448], ["B", 0.0539, 0.4183, 0.704], ["O", 0.1622, 0.829, 0.9649], ["O", 0.1417, 0.3452, 0.7881], ["O", 0.1935, 0.8352, 0.7874], ["N", 0.5859, 0.927, 0.9206], ["N", 0.0273, 0.1117, 0.8112], ["O", 0.7338, 0.3661, 0.7951], ["N", 0.0519, 0.315, 0.6847], ["Al", 0.365, 0.5413, 0.9522], ["B", 0.8077, 0.5666, 0.8881], ["B", 0.7157, 0.5992, 0.7434], ["O", 0.8311, 0.9553, 0.9272], ["B", 0.0091, 0.9468, 0.6926], ["O", 0.0219, 0.358, 0.9207], ["O", 0.4649, 0.866, 0.6961], ["O", 0.5217, 0.0527, 0.6315], ["B", 0.398, 0.8102, 0.7217], ["N", 0.0271, 0.0469, 0.9631], ["O", 0.4676, 0.1519, 0.7688], ["Al", 0.1642, 0.3258, 0.9239], ["O", 0.6815, 0.1193, 0.753], ["O", 0.4407, 0.5365, 0.7929], ["N", 0.327, 0.196, 0.6299], ["B", 0.0261, 0.4727, 0.9341], ["B", 0.5749, 0.4269, 0.8684], ["B", 0.9, 0.0461, 0.9503], ["N", 0.8941, 0.2181, 0.7805], ["B", 0.7444, 0.0043, 0.643], ["Al", 0.6286, 0.1392, 0.6644], ["Al", 0.121, 0.6861, 0.8171], ["B", 0.9764, 0.0559, 0.7339], ["B", 0.125, 0.9199, 0.7861], ["O", 0.6954, 0.4805, 0.7561], ["O", 0.0131, 0.9868, 0.6252], ["O", 0.485, 0.5105, 0.6276], ["B", 0.3788, 0.1245, 0.7908], ["O", 0.1682, 0.1678, 0.921], ["O", 0.9531, 0.6609, 0.8247], ["O", 0.6481, 0.8054, 0.7019], ["O", 0.4953, 0.1536, 0.91], ["O", 0.7494, 0.5411, 0.9152], ["Al", 0.4734, 0.6104, 0.8903], ["N", 0.3753, 0.5399, 0.6725], ["O", 0.9864, 0.4961, 0.6974], ["B", 0.3906, 0.2271, 0.8399], ["O", 0.6767, 0.6959, 0.7548], ["N", 0.33, 0.6821, 0.9622], ["O", 0.6327, 0.3077, 0.9633], ["O", 0.8359, 0.0181, 0.7457], ["Al", 0.5143, 0.0932, 0.7371], ["B", 0.57, 0.9295, 0.9509], ["Al", 0.2797, 0.5027, 0.8077], ["O", 0.2817, 0.8463, 0.9085], ["B", 0.1764, 0.1453, 0.8106], ["Al", 0.8903, 0.9144, 0.8123], ["N", 0.4913, 0.0495, 0.8644]]}, "structure_after_r2scan": {"lattice_angstrom": [[9.228, 5.328, 0.0], [-9.228, 5.328, 0.0], [0.0, 0.0, 46.202]], "sites_fractional": [["Si", 0.0021, 0.4931, 0.5951], ["Si", 0.17, 0.8296, 0.5932], ["Si", 0.001, 0.999, 0.5905], ["Si", 0.1595, 0.3272, 0.5924], ["Si", 0.3388, 0.6644, 0.5941], ["Si", 0.3309, 0.1689, 0.5947], ["Si", 0.4948, 0.4988, 0.5915], ["Si", 0.6719, 0.8411, 0.5937], ["Si", 0.5043, 0.0111, 0.5977], ["Si", 0.6614, 0.3348, 0.5947], ["Si", 0.8327, 0.6647, 0.5858], ["Si", 0.8333, 0.1615, 0.5931], ["C", 0.169, 0.6629, 0.581], ["C", 0.3341, 0.0011, 0.5814], ["C", 0.1656, 0.1651, 0.5785], ["C", 0.3292, 0.496, 0.579], ["C", 0.502, 0.8383, 0.5818], ["C", 0.4981, 0.334, 0.579], ["C", 0.6651, 0.6681, 0.5804], ["C", 0.8353, 0.9981, 0.5779], ["C", 0.6681, 0.1705, 0.5808], ["C", 0.8347, 0.498, 0.5809], ["C", 0.0016, 0.8312, 0.5788], ["C", 0.9975, 0.33, 0.5787], ["Si", 0.1678, 0.6656, 0.5394], ["Si", 0.3345, 0.0004, 0.5398], ["Si", 0.1667, 0.167, 0.5383], ["Si", 0.3316, 0.4984, 0.5385], ["Si", 0.5003, 0.8356, 0.5399], ["Si", 0.4988, 0.3323, 0.5387], ["Si", 0.666, 0.6672, 0.5381], ["Si", 0.8336, 0.0004, 0.538], ["Si", 0.6662, 0.1671, 0.5397], ["Si", 0.8337, 0.4986, 0.5385], ["Si", 0.0005, 0.8332, 0.5375], ["Si", 0.9996, 0.3326, 0.5386], ["C", 0.1667, 0.5, 0.5251], ["C", 0.3333, 0.8333, 0.5251], ["C", 0.1667, 1.0, 0.5251], ["C", 0.3333, 0.3333, 0.5251], ["C", 0.5, 0.6667, 0.5251], ["C", 0.5, 0.1667, 0.5251], ["C", 0.6667, 0.5, 0.5251], ["C", 0.8333, 0.8333, 0.5251], ["C", 0.6667, 1.0, 0.5251], ["C", 0.8333, 0.3333, 0.5251], ["C", 0.0, 0.6667, 0.5251], ["C", 0.0, 0.1667, 0.5251], ["Si", 0.1667, 0.5, 0.4841], ["Si", 0.3333, 0.8333, 0.4841], ["Si", 0.1667, 1.0, 0.4841], ["Si", 0.3333, 0.3333, 0.4841], ["Si", 0.5, 0.6667, 0.4841], ["Si", 0.5, 0.1667, 0.4841], ["Si", 0.6667, 0.5, 0.4841], ["Si", 0.8333, 0.8333, 0.4841], ["Si", 0.6667, 1.0, 0.4841], ["Si", 0.8333, 0.3333, 0.4841], ["Si", 0.0, 0.6667, 0.4841], ["Si", 0.0, 0.1667, 0.4841], ["C", 0.1667, 0.6667, 0.4705], ["C", 0.3333, 0.0, 0.4705], ["C", 0.1667, 0.1667, 0.4705], ["C", 0.3333, 0.5, 0.4705], ["C", 0.5, 0.8333, 0.4705], ["C", 0.5, 0.3333, 0.4705], ["C", 0.6667, 0.6667, 0.4705], ["C", 0.8333, 0.0, 0.4705], ["C", 0.6667, 0.1667, 0.4705], ["C", 0.8333, 0.5, 0.4705], ["C", 0.0, 0.8333, 0.4705], ["C", 0.0, 0.3333, 0.4705], ["Si", 0.1667, 0.6667, 0.4296], ["Si", 0.3333, 0.0, 0.4296], ["Si", 0.1667, 0.1667, 0.4296], ["Si", 0.3333, 0.5, 0.4296], ["Si", 0.5, 0.8333, 0.4296], ["Si", 0.5, 0.3333, 0.4296], ["Si", 0.6667, 0.6667, 0.4296], ["Si", 0.8333, 0.0, 0.4296], ["Si", 0.6667, 0.1667, 0.4296], ["Si", 0.8333, 0.5, 0.4296], ["Si", 0.0, 0.8333, 0.4296], ["Si", 0.0, 0.3333, 0.4296], ["C", 1.0, 0.5, 0.4161], ["C", 0.1667, 0.8333, 0.4161], ["C", 0.0, 0.0, 0.4161], ["C", 0.1667, 0.3333, 0.4161], ["C", 0.3333, 0.6667, 0.4161], ["C", 0.3333, 0.1667, 0.4161], ["C", 0.5, 0.5, 0.4161], ["C", 0.6667, 0.8333, 0.4161], ["C", 0.5, 1.0, 0.4161], ["C", 0.6667, 0.3333, 0.4161], ["C", 0.8333, 0.6667, 0.4161], ["C", 0.8333, 0.1667, 0.4161], ["Si", 1.0, 0.5, 0.3752], ["Si", 0.1667, 0.8333, 0.3752], ["Si", 0.0, 0.0, 0.3752], ["Si", 0.1667, 0.3333, 0.3752], ["Si", 0.3333, 0.6667, 0.3752], ["Si", 0.3333, 0.1667, 0.3752], ["Si", 0.5, 0.5, 0.3752], ["Si", 0.6667, 0.8333, 0.3752], ["Si", 0.5, 1.0, 0.3752], ["Si", 0.6667, 0.3333, 0.3752], ["Si", 0.8333, 0.6667, 0.3752], ["Si", 0.8333, 0.1667, 0.3752], ["C", 0.1667, 0.6667, 0.3615], ["C", 0.3333, 0.0, 0.3615], ["C", 0.1667, 0.1667, 0.3615], ["C", 0.3333, 0.5, 0.3615], ["C", 0.5, 0.8333, 0.3615], ["C", 0.5, 0.3333, 0.3615], ["C", 0.6667, 0.6667, 0.3615], ["C", 0.8333, 0.0, 0.3615], ["C", 0.6667, 0.1667, 0.3615], ["C", 0.8333, 0.5, 0.3615], ["C", 0.0, 0.8333, 0.3615], ["C", 0.0, 0.3333, 0.3615], ["H", 0.1667, 0.6667, 0.3383], ["H", 0.3333, 0.0, 0.3383], ["H", 0.1667, 0.1667, 0.3383], ["H", 0.3333, 0.5, 0.3383], ["H", 0.5, 0.8333, 0.3383], ["H", 0.5, 0.3333, 0.3383], ["H", 0.6667, 0.6667, 0.3383], ["H", 0.8333, 0.0, 0.3383], ["H", 0.6667, 0.1667, 0.3383], ["H", 0.8333, 0.5, 0.3383], ["H", 0.0, 0.8333, 0.3383], ["H", 0.0, 0.3333, 0.3383], ["Si", 0.9952, 0.4943, 0.9985], ["Si", 0.164, 0.8307, 1.0], ["Si", 0.0052, 0.0049, 0.0003], ["Si", 0.1732, 0.3371, 0.9995], ["Si", 0.3292, 0.6711, 0.9999], ["Si", 0.3269, 0.1625, 0.9992], ["Si", 0.5069, 0.504, 0.0008], ["Si", 0.6597, 0.8367, 0.0022], ["Si", 0.4992, 0.9996, 0.002], ["Si", 0.6611, 0.3283, 0.9984], ["Si", 0.834, 0.6743, 0.9998], ["Si", 0.8378, 0.1596, 0.9985], ["C", 0.1603, 0.6621, 0.0136], ["C", 0.333, 0.9996, 0.0137], ["C", 0.1687, 0.1707, 0.0143], ["C", 0.3377, 0.5046, 0.0129], ["C", 0.4943, 0.8338, 0.0155], ["C", 0.4977, 0.3323, 0.0129], ["C", 0.6664, 0.6709, 0.0143], ["C", 0.8338, 0.9968, 0.0142], ["C", 0.6713, 0.1662, 0.0124], ["C", 0.83, 0.4995, 0.0114], ["C", 0.002, 0.8365, 0.0137], ["C", 0.0014, 0.3309, 0.012], ["Si", 0.1652, 0.6655, 0.0542], ["Si", 0.3332, 0.9998, 0.0544], ["Si", 0.1674, 0.1677, 0.0546], ["Si", 0.3342, 0.5008, 0.0542], ["Si", 0.4983, 0.8331, 0.0554], ["Si", 0.4992, 0.333, 0.0541], ["Si", 0.6666, 0.6675, 0.0548], ["Si", 0.8337, 0.9994, 0.0547], ["Si", 0.6683, 0.1668, 0.054], ["Si", 0.8327, 0.4998, 0.0534], ["Si", 0.0004, 0.8339, 0.0543], ["Si", 0.0002, 0.3324, 0.0538], ["C", 0.1667, 0.5, 0.068], ["C", 0.3333, 0.8333, 0.068], ["C", 0.1667, 1.0, 0.068], ["C", 0.3333, 0.3333, 0.068], ["C", 0.5, 0.6667, 0.068], ["C", 0.5, 0.1667, 0.068], ["C", 0.6667, 0.5, 0.068], ["C", 0.8333, 0.8333, 0.068], ["C", 0.6667, 1.0, 0.068], ["C", 0.8333, 0.3333, 0.068], ["C", 0.0, 0.6667, 0.068], ["C", 0.0, 0.1667, 0.068], ["Si", 0.1667, 0.5, 0.109], ["Si", 0.3333, 0.8333, 0.109], ["Si", 0.1667, 1.0, 0.109], ["Si", 0.3333, 0.3333, 0.109], ["Si", 0.5, 0.6667, 0.109], ["Si", 0.5, 0.1667, 0.109], ["Si", 0.6667, 0.5, 0.109], ["Si", 0.8333, 0.8333, 0.109], ["Si", 0.6667, 1.0, 0.109], ["Si", 0.8333, 0.3333, 0.109], ["Si", 0.0, 0.6667, 0.109], ["Si", 0.0, 0.1667, 0.109], ["C", 0.1667, 0.6667, 0.1226], ["C", 0.3333, 0.0, 0.1226], ["C", 0.1667, 0.1667, 0.1226], ["C", 0.3333, 0.5, 0.1226], ["C", 0.5, 0.8333, 0.1226], ["C", 0.5, 0.3333, 0.1226], ["C", 0.6667, 0.6667, 0.1226], ["C", 0.8333, 0.0, 0.1226], ["C", 0.6667, 0.1667, 0.1226], ["C", 0.8333, 0.5, 0.1226], ["C", 0.0, 0.8333, 0.1226], ["C", 0.0, 0.3333, 0.1226], ["Si", 0.1667, 0.6667, 0.1635], ["Si", 0.3333, 0.0, 0.1635], ["Si", 0.1667, 0.1667, 0.1635], ["Si", 0.3333, 0.5, 0.1635], ["Si", 0.5, 0.8333, 0.1635], ["Si", 0.5, 0.3333, 0.1635], ["Si", 0.6667, 0.6667, 0.1635], ["Si", 0.8333, 0.0, 0.1635], ["Si", 0.6667, 0.1667, 0.1635], ["Si", 0.8333, 0.5, 0.1635], ["Si", 0.0, 0.8333, 0.1635], ["Si", 0.0, 0.3333, 0.1635], ["C", 1.0, 0.5, 0.177], ["C", 0.1667, 0.8333, 0.177], ["C", 0.0, 0.0, 0.177], ["C", 0.1667, 0.3333, 0.177], ["C", 0.3333, 0.6667, 0.177], ["C", 0.3333, 0.1667, 0.177], ["C", 0.5, 0.5, 0.177], ["C", 0.6667, 0.8333, 0.177], ["C", 0.5, 1.0, 0.177], ["C", 0.6667, 0.3333, 0.177], ["C", 0.8333, 0.6667, 0.177], ["C", 0.8333, 0.1667, 0.177], ["Si", 1.0, 0.5, 0.218], ["Si", 0.1667, 0.8333, 0.218], ["Si", 0.0, 0.0, 0.218], ["Si", 0.1667, 0.3333, 0.218], ["Si", 0.3333, 0.6667, 0.218], ["Si", 0.3333, 0.1667, 0.218], ["Si", 0.5, 0.5, 0.218], ["Si", 0.6667, 0.8333, 0.218], ["Si", 0.5, 1.0, 0.218], ["Si", 0.6667, 0.3333, 0.218], ["Si", 0.8333, 0.6667, 0.218], ["Si", 0.8333, 0.1667, 0.218], ["C", 0.1667, 0.6667, 0.2316], ["C", 0.3333, 0.0, 0.2316], ["C", 0.1667, 0.1667, 0.2316], ["C", 0.3333, 0.5, 0.2316], ["C", 0.5, 0.8333, 0.2316], ["C", 0.5, 0.3333, 0.2316], ["C", 0.6667, 0.6667, 0.2316], ["C", 0.8333, 0.0, 0.2316], ["C", 0.6667, 0.1667, 0.2316], ["C", 0.8333, 0.5, 0.2316], ["C", 0.0, 0.8333, 0.2316], ["C", 0.0, 0.3333, 0.2316], ["H", 0.1667, 0.6667, 0.2548], ["H", 0.3333, 0.0, 0.2548], ["H", 0.1667, 0.1667, 0.2548], ["H", 0.3333, 0.5, 0.2548], ["H", 0.5, 0.8333, 0.2548], ["H", 0.5, 0.3333, 0.2548], ["H", 0.6667, 0.6667, 0.2548], ["H", 0.8333, 0.0, 0.2548], ["H", 0.6667, 0.1667, 0.2548], ["H", 0.8333, 0.5, 0.2548], ["H", 0.0, 0.8333, 0.2548], ["H", 0.0, 0.3333, 0.2548], ["N", 0.5926, 0.0259, 0.8158], ["N", 0.459, 0.2544, 0.8665], ["Al", 0.6935, 0.6153, 0.9398], ["N", 0.9358, 0.6636, 0.8789], ["B", 0.5924, 0.8952, 0.806], ["Al", 0.0454, 0.418, 0.7699], ["O", 0.8831, 0.804, 0.8443], ["O", 0.1321, 0.3025, 0.6281], ["N", 0.2044, 0.6967, 0.853], ["O", 0.8227, 0.696, 0.9658], ["Al", 0.1559, 0.1654, 0.6454], ["B", 0.4803, 0.1451, 0.8811], ["Al", 0.9631, 0.3058, 0.6492], ["O", 0.1303, 0.4437, 0.7313], ["O", 0.5214, 0.528, 0.9636], ["B", 0.2903, 0.5179, 0.7294], ["O", 0.4633, 0.7901, 0.7915], ["B", 0.1677, 0.1072, 0.9484], ["B", 0.9166, 0.6986, 0.8485], ["Al", 0.1168, 0.6998, 0.8869], ["N", 0.2158, 0.049, 0.7921], ["B", 0.6831, 0.8616, 0.921], ["O", 0.503, 0.998, 0.9644], ["Al", 0.0457, 0.8643, 0.6468], ["Al", 0.2972, 0.7395, 0.7722], ["Al", 0.4767, 0.162, 0.9462], ["O", 0.2719, 0.2236, 0.8305], ["B", 0.0716, 0.1926, 0.6974], ["N", 0.8368, 0.1369, 0.6294], ["O", 0.5402, 0.5147, 0.8697], ["O", 0.971, 0.8395, 0.7861], ["N", 0.3531, 0.6612, 0.739], ["B", 0.3021, 0.6461, 0.8566], ["Al", 0.4509, 0.8946, 0.8926], ["O", 0.0847, 0.5929, 0.9206], ["O", 0.0562, 0.1819, 0.7277], ["B", 0.6117, 0.8769, 0.6902], ["O", 0.64, 0.3535, 0.629], ["Al", 0.2237, 0.7397, 0.9422], ["O", 0.4252, 0.7242, 0.8765], ["N", 0.698, 0.8532, 0.8041], ["O", 0.2093, 0.3653, 0.9636], ["O", 0.6985, 0.864, 0.6285], ["B", 0.4029, 0.4494, 0.693], ["N", 0.086, 0.0821, 0.6811], ["O", 0.7913, 0.6467, 0.7184], ["B", 0.7828, 0.4253, 0.7714], ["B", 0.4014, 0.5663, 0.6453], ["Al", 0.5635, 0.6843, 0.7862], ["O", 0.3591, 0.6463, 0.6286], ["B", 0.8624, 0.6595, 0.692], ["O", 0.9822, 0.4693, 0.9633], ["B", 0.5058, 0.0503, 0.8351], ["B", 0.7994, 0.0978, 0.7599], ["Al", 0.7759, 0.813, 0.729], ["O", 0.7106, 0.4364, 0.8707], ["B", 0.0096, 0.1927, 0.7961], ["O", 0.3527, 0.4379, 0.7213], ["B", 0.4976, 0.2595, 0.6965], ["N", 0.9625, 0.7995, 0.6803], ["N", 0.5313, 0.1564, 0.7011], ["O", 0.8158, 0.5331, 0.6769], ["Al", 0.4884, 0.3505, 0.6451], ["N", 0.9732, 0.9237, 0.7251], ["O", 0.9105, 0.4581, 0.7595], ["O", 0.6264, 0.7102, 0.9162], ["O", 0.3771, 0.8871, 0.7422], ["O", 0.7971, 0.3006, 0.6692], ["B", 0.8613, 0.4358, 0.6815], ["N", 0.6892, 0.9964, 0.6712], ["O", 0.6303, 0.8559, 0.9676], ["O", 0.8445, 0.123, 0.9634], ["N", 0.4728, 0.3612, 0.6853], ["O", 0.4313, 0.1298, 0.8212], ["O", 0.1489, 0.8152, 0.628], ["O", 0.9956, 0.4642, 0.6294], ["N", 0.3067, 0.1411, 0.9621], ["O", 0.3326, 0.4816, 0.9151], ["Al", 0.7076, 0.1799, 0.7935], ["N", 0.1746, 0.5694, 0.7928], ["O", 0.2968, 0.5251, 0.8457], ["B", 0.0544, 0.4075, 0.7042], ["O", 0.1608, 0.8211, 0.9653], ["O", 0.1347, 0.3212, 0.7887], ["O", 0.1819, 0.8088, 0.7887], ["N", 0.5827, 0.9158, 0.921], ["N", 0.0183, 0.0882, 0.8124], ["O", 0.7255, 0.3461, 0.7957], ["N", 0.0518, 0.3038, 0.6846], ["Al", 0.3654, 0.5364, 0.9518], ["B", 0.8026, 0.547, 0.8897], ["B", 0.713, 0.5813, 0.744], ["O", 0.828, 0.9456, 0.9276], ["B", 0.0142, 0.9383, 0.6959], ["O", 0.0182, 0.3466, 0.9222], ["O", 0.4805, 0.8588, 0.7004], ["O", 0.52, 0.0456, 0.6323], ["B", 0.4051, 0.7938, 0.725], ["N", 0.025, 0.0417, 0.9634], ["O", 0.4565, 0.132, 0.7692], ["Al", 0.1631, 0.3179, 0.9241], ["O", 0.6743, 0.1014, 0.754], ["O", 0.4357, 0.5138, 0.7942], ["N", 0.3258, 0.1929, 0.631], ["B", 0.0204, 0.4611, 0.9351], ["B", 0.5708, 0.407, 0.8695], ["B", 0.897, 0.0386, 0.9504], ["N", 0.886, 0.1959, 0.782], ["B", 0.7459, 0.9976, 0.6435], ["Al", 0.6239, 0.1249, 0.6659], ["Al", 0.11, 0.66, 0.8178], ["B", 0.9715, 0.0439, 0.7355], ["B", 0.114, 0.894, 0.7871], ["O", 0.6894, 0.4601, 0.7561], ["O", 0.0219, 0.9921, 0.6264], ["O", 0.4869, 0.5065, 0.628], ["B", 0.3687, 0.1017, 0.7915], ["O", 0.1671, 0.1607, 0.9212], ["O", 0.9408, 0.6303, 0.8259], ["O", 0.6657, 0.7973, 0.7011], ["O", 0.4924, 0.1413, 0.9103], ["O", 0.7491, 0.5294, 0.9171], ["Al", 0.4713, 0.5964, 0.8898], ["N", 0.3762, 0.5312, 0.6733], ["O", 0.9841, 0.483, 0.6981], ["B", 0.3838, 0.2087, 0.8401], ["O", 0.6707, 0.6757, 0.7554], ["N", 0.3278, 0.6748, 0.9627], ["O", 0.6269, 0.3001, 0.9641], ["O", 0.8301, 0.9989, 0.7472], ["Al", 0.5061, 0.0725, 0.7381], ["B", 0.568, 0.9226, 0.9511], ["Al", 0.2735, 0.4792, 0.8085], ["O", 0.2775, 0.8319, 0.9085], ["B", 0.1669, 0.1212, 0.8115], ["Al", 0.8805, 0.8906, 0.8128], ["N", 0.4816, 0.03, 0.8649]]}, "definitions": "The barrier for holes is the channel's valence edge less the insulator's, and that for electrons is the insulator's conduction edge less the channel's. By our own rule, the glass's valence edge passes over one filled level for every 20 anions, which in oxides usually puts it 0.2 to 0.7 eV under the highest, and with nitrogen can put it further. Its conduction edge passes over up to as many empty levels that are spread over fewer than ten atoms.", "run_times": ["r²SCAN and HSE06 on the channel's crystal (8 atoms): 8 s on 16 vCPUs (Intel Xeon).", "melt, quench and vibrations of the glass with PET-MAD, 6 runs (138 atoms): 3,059 to 3,346 s each on 4 vCPUs (AMD EPYC).", "r²SCAN relaxation of the glass in the DFT code, 6 runs (138 atoms): 122 to 780 s each on 16 vCPUs (AMD EPYC, Intel Xeon).", "levels of the glass in the DFT code, once with HSE06 and twice with dielectric-dependent PBE0, 6 runs (138 atoms): 186 to 564 s each on 16 vCPUs (AMD EPYC, Intel Xeon).", "melt and quench of the insulator on the channel with PET-MAD, 10 runs (305 atoms): 953 to 2,760 s each on 16 vCPUs (AMD EPYC, Intel Xeon).", "r²SCAN relaxation of the stack in the DFT code, 10 runs (401 atoms): 177 to 413 s each on 16 vCPUs (AMD EPYC, Intel Xeon)."]}